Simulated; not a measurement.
{"formula": "C9H8N12O8", "space_group": "P-1", "property": "Bader charges", "method": {"name": "r²SCAN+rVV10, with Bader's analysis of the density", "program": "our DFT code", "known_error": "In our tests on over 100 crystals, our DFT code's and VASP's mean charges of an element differed by 0.01 e in the median, and by about 0.3 e at most, in perchlorates, where our DFT code's match a calculation with all the electrons."}, "notes": ["Sites are numbered by element in the order of the structure's list, and are given only where an element's atoms differ by 0.05 e or more.", "A Bader charge is not an oxidation state: in a salt it's usually smaller, and in an alloy it also counts how the atoms share the space.", "Our own script averages the atoms' charges, and gives any maximum of the density on a bond between two like atoms of a non-metal or metalloid to those atoms.", "The remaining notes are on the crystal's structure and ground state.", "In a crystal of molecules, the gap in r²SCAN+rVV10 was typically 35 to 45% narrower than by G₀W₀ in our tests."], "values": {"mean_charges_e": {"C": 0.55, "H": 0.38, "O": -0.46, "N": -0.36}, "charges_of_unlike_sites_e": {"C1": 0.27, "C2": 0.27, "C3": 1.42, "C4": 0.07, "C5": 0.06, "C6": 0.09, "C7": 0.26, "C8": 1.84, "C9": 0.7, "H1": 0.19, "H2": 0.48, "H3": 0.53, "H4": 0.2, "H5": 0.52, "H6": 0.5, "H7": 0.13, "H8": 0.52, "O1": -0.47, "O2": -0.45, "O3": -0.43, "O4": -0.49, "O5": -0.5, "O6": -0.45, "O7": -0.46, "O8": -0.46, "N1": 0.41, "N2": 0.36, "N3": -0.66, "N4": -0.7, "N5": -1.31, "N6": 0.38, "N7": -0.18, "N8": -0.16, "N9": -0.85, "N10": -1.32, "N11": 0.42, "N12": -0.73}, "mean_basin_volumes_Å3": {"C": 8.2, "H": 3.6, "O": 15.9, "N": 11.6}}, "structure": {"cell": {"a": 7.971, "b": 8.189, "c": 13.581, "alpha": 90.01, "beta": 103.09, "gamma": 118.91}, "sites": [["C", "2i", 0.0488, 0.3784, 0.1452], ["C", "2i", 0.0693, 0.7714, 0.0246], ["C", "2i", 0.0667, 0.0512, 0.3774], ["C", "2i", 0.1018, 0.6983, 0.9436], ["C", "2i", 0.1041, 0.2234, 0.9824], ["C", "2i", 0.2316, 0.3839, 0.158], ["C", "2i", 0.2499, 0.3031, 0.0729], ["C", "2i", 0.3528, 0.7343, 0.5908], ["C", "2i", 0.3838, 0.4472, 0.2545], ["H", "2i", 0.129, 0.1668, 0.9184], ["H", "2i", 0.1663, 0.5503, 0.4636], ["H", "2i", 0.1779, 0.7692, 0.4682], ["H", "2i", 0.2425, 0.7049, 0.9488], ["H", "2i", 0.3575, 0.4849, 0.5832], ["H", "2i", 0.3938, 0.9984, 0.6106], ["H", "2i", 0.424, 0.5748, 0.3011], ["H", "2i", 0.4575, 0.0558, 0.2945], ["O", "2i", 0.1281, 0.9916, 0.7825], ["O", "2i", 0.1412, 0.2371, 0.715], ["O", "2i", 0.1664, 0.6387, 0.7626], ["O", "2i", 0.1403, 0.5837, 0.2885], ["O", "2i", 0.2046, 0.9357, 0.1854], ["O", "2i", 0.3592, 0.8116, 0.1316], ["O", "2i", 0.4106, 0.5315, 0.9024], ["O", "2i", 0.4327, 0.1718, 0.0398], ["N", "2i", 0.0036, 0.4457, 0.2305], ["N", "2i", 0.0785, 0.0679, 0.7132], ["N", "2i", 0.118, 0.2296, 0.4012], ["N", "2i", 0.1622, 0.9897, 0.4466], ["N", "2i", 0.2151, 0.676, 0.5031], ["N", "2i", 0.2229, 0.8447, 0.1206], ["N", "2i", 0.2521, 0.2796, 0.49], ["N", "2i", 0.2795, 0.1367, 0.5173], ["N", "2i", 0.4108, 0.611, 0.6287], ["N", "2i", 0.4339, 0.9044, 0.6398], ["N", "2i", 0.4398, 0.3149, 0.072], ["N", "2i", 0.4556, 0.3384, 0.2815]], "relaxed_in": "r²SCAN+rVV10", "starting_structure": "a measured one from the Crystallography Open Database"}, "ground_state": {"method": "r²SCAN+rVV10", "program": "our DFT code", "energy_above_hull_meV_per_atom": 575, "magnetic_order": "none"}, "notes_on_the_results": {"notes": ["The remaining notes are on the crystal's structure and ground state.", "Its volume ends 5% smaller than in the measured structure from which it began. The calculation leaves out thermal and zero-point expansion."]}, "run_times": {"this_property": ["Our DFT code, r²SCAN+rVV10 single point with Bader charges (74 atoms, 60 k-points): 2.5 min on 16 vCPUs (Intel Xeon)."]}}